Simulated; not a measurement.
{"step": "CC(O)C(O)O* → CCO* + CO2*", "face": "Cu(111)", "about": "Part of a network of reactions for the thermal atomic layer deposition of Cu on itself. The slab was cut from the crystal at rev-vdW-DF2's lattice (a = 3.608 Å), and is 6.2 Å thick, with its lowest 50% of atoms held. In rev-vdW-DF2's tests of this slab with Cl, CO and an adatom, a finer k-mesh than the energies' moved an energy of adsorption by up to 0.02 eV (1.4%), a wider cell (where the site was the same) by 0.03 eV (2.2%), and more held layers by 0.04 eV (3.0%), where the percentages are of those energies' mean size.", "method": "Plane-wave PAW DFT in our DFT code. rev-vdW-DF2 made the structures and vibrations, from starts that learned potentials proposed, and r²SCAN+rVV10, optB88-vdW and RPBE are single points on those structures. optB88-vdW is close kin to rev-vdW-DF2, so their agreement shows little, and RPBE has no dispersion, so it binds large fragments too weakly. A star marks what is adsorbed. Each fragment is alone in its cell on a clean face, where a film that grows is crowded and rough. Energies are electronic, with no zero-point energy unless they say so. The slab is Cu64, with its lowest 32 atoms held, in a cell of 0.90 nm² by 22.5 Å, with a dipole correction. Its k-mesh is 2×2 shifted for structures and 4×4 shifted for energies, which are extrapolated from a Gaussian smearing of 0.2 eV. Each energy had a search for lower electronic states. rev-vdW-DF2's also tested for a magnet, and the other methods have spin only where it found one. Wavenumbers are with the slab held still, so by the reduced mass the stretch of a bond to one of its atoms is too low, by up to about half where that atom is much the lighter. Reactants and products are each at their lowest found, and apart, from runs that aren't among those timed here. Atoms count as bonded within 1.22 times the sum of their covalent radii plus 0.1 Å, and hollows of different stacking aren't told apart.", "search": "The learned potential PET-MAD began 18 scans and 40 guesses with the bonds half made, and refined the lowest, which it also tried at 24 other places. Another learned potential climbed from 32 copies of the lowest tops. DFT tried 3 of the lowest paths, and a lower one may exist. Moves between sites and conformers are taken to be faster than the step. One calculator jumped between all these structures, which is the likely cause of any warning on its trajectory's energy.", "known_errors": ["Against 15 barriers of small molecules on Ru, Rh, Ir and NiAl, derived from measurements (three are those of functionals that match molecular beams, one of them RPBE), the mean absolute error was 0.41 eV (46% of the mean size) in rev-vdW-DF2, 0.50 (55%) in r²SCAN+rVV10, 0.35 (39%) in optB88-vdW and 0.16 (18%) in RPBE. On average rev-vdW-DF2 put the 7 from the gas 0.56 eV (77%) too low, the 5 splittings on the surface 0.29 eV (31%) too low and the 3 recombinations 0.28 eV (22%) too high. In rev-vdW-DF2, 29 differences between them of over 0.2 eV (0.87 on average) were 58% off, and 86% had the right sign. So rev-vdW-DF2 missed our pass mark (0.2 eV and 25%, with differences under 50% off and 85% right in sign). RPBE met it. Trends between faces are barely tested. No measured case had a halogen, a precursor or a large ligand, or was on Mo or a silicide.", "No measured case had B, Si, P, a bare cluster or a C–C scission, and the error in an energy of formation grows with each atom.", "A random 162 steps were searched again on PET-MAD alone, about three times as hard and from another seed. In rev-vdW-DF2 its top was over 0.1 eV lower (about 14% of a typical barrier) in 24, and that much higher in 11. Only 10 of the lower ones were converged saddles that lead to the products, and those were at most 0.5 eV lower.", "As a test of the program alone, VASP made r²SCAN+rVV10 single points on the same structures for 1099 steps of smaller fragments without spin. Its barriers differed from our DFT code's by a mean 0.004 eV (0.6% of their mean size), and by at most 0.03."], "outcome": "The top is a saddle that was converged on DFT's forces, with a negative curvature along its mode. DFT relaxations from its two sides gave the structures before and after it. Those could stop at 0.05 eV/Å, so either may be a shelf and no true minimum.", "top_above_the_reactants_eV": {"rev-vdW-DF2": 0.09, "r²SCAN+rVV10": 0.11, "optB88-vdW": 0.09, "RPBE": 0.06, "range": "0.05 eV, of values near zero (0.02 eV without RPBE)"}, "reaction_energy_eV": {"rev-vdW-DF2": -1.55, "r²SCAN+rVV10": -1.41, "optB88-vdW": -1.6, "RPBE": -2.22, "range": "0.81 eV, 48% of their mean size (0.19 eV without RPBE)", "signs": "agree"}, "rates": {"about": "By transition-state theory, at kT/h over the highest in free energy of the top and the two sides, with no tunnelling, diffusion or count of equivalent paths. Where two fragments meet, a constant is per site, and is to be multiplied by both coverages. The adsorbate's atoms vibrate harmonically on a rigid slab, with imaginary modes and those under 50 cm⁻¹ raised to that, which understates the entropy of what is loosely bound.", "°C": [200, 300, 400], "forward": {"rev-vdW-DF2_zero_point_change_to_the_top_eV": -0.04, "rev-vdW-DF2_prefactor_over_the_top_at_300_°C_per_s": "1.7e+13", "log10_rate_constant_per_s": {"rev-vdW-DF2": [12.7, 12.8, 13.0], "r²SCAN+rVV10": [12.4, 12.6, 12.8], "optB88-vdW": [12.7, 12.8, 12.9], "RPBE": [13.0, 13.1, 13.1], "range": [0.6, 0.5, 0.3], "range_without_RPBE": [0.3, 0.2, 0.2]}}, "backward": {"rev-vdW-DF2_zero_point_change_to_the_top_eV": -0.07, "rev-vdW-DF2_prefactor_over_the_top_at_300_°C_per_s": "1.6e+10", "log10_rate_constant_per_s": {"rev-vdW-DF2": [-6.6, -3.7, -1.6], "r²SCAN+rVV10": [-5.3, -2.6, -0.7], "optB88-vdW": [-7.1, -4.1, -2.0], "RPBE": [-13.3, -9.2, -6.4], "range": [8.0, 6.6, 5.7], "range_without_RPBE": [1.8, 1.5, 1.3]}}}, "in_rev-vdW-DF2": {"apart": {"CC(O)C(O)O*": "C to 3 Cu; O to 1 Cu (×2)", "CCO*": "C to 3 Cu", "CO2*": "no bond to the slab"}, "along_the_path": {"before": {"eV_against_the_top_on_the_structures_mesh": -0.06, "parting_C2–C4_Å": 1.6, "bonded": "C to 3 Cu; O to 1 Cu (×2)"}, "top": {"eV_against_the_top_on_the_structures_mesh": 0.0, "parting_C2–C4_Å": 1.8, "bonded": "C to 3 Cu; O to 1 Cu (×2)"}, "after": {"eV_against_the_top_on_the_structures_mesh": -1.69, "parting_C2–C4_Å": 3.43, "bonded": "C to 3 Cu"}}, "at_the_top": {"bonds_to_the_slab_Å": {"C1–Cu(s)": [1.93, 1.93, 2.01], "O5–Cu(s)": [2.14], "O6–Cu(s)": [2.14]}, "own_bonds_Å": {"C1–C2": 1.39, "C2–O3": 1.2, "C2–C4": 1.8, "C4–O5": 1.25, "C4–O6": 1.25}, "bader_charge_e": -1.22, "bader_charges_e": {"C1": -0.5, "C2": 0.95, "O3": -1.04, "C4": 1.61, "O5": -1.11, "O6": -1.11}, "work_function_eV": {"clean": 5.02, "with_it": 5.98}, "d_band_centre_of_the_bonded_atoms_when_clean_eV": -2.44, "largest_move_of_a_slab_atom_Å": 0.14, "wavenumbers_cm-1": "389i 64 76 96 171 174 230 241 293 381 405 586 648 678 1027 1167 1557 1764", "structure_Å": "C1 0.00 0.00 1.28; C2 -0.47 0.28 2.56; O3 -0.28 0.18 3.74; C4 -1.98 1.15 2.11; O5 -1.84 2.39 2.00; O6 -2.99 0.41 2.00; Cu(s) -1.24 0.71 -0.14; Cu(s) -0.02 -1.54 0.11; Cu(s) 1.32 0.79 0.11; Cu(s) -2.55 2.99 0.07; Cu(s) -3.86 0.71 0.07"}}, "run_times": ["a search for a fragment's poses with the learned potential PET-MAD (70 atoms): 725 s on 16 vCPUs (AMD EPYC).", "a search for a step's saddles with the learned potential PET-MAD (70 atoms): 1,361 s on 16 vCPUs (Intel Xeon).", "rev-vdW-DF2 search for a saddle and its ends in our DFT code, with the learned potential PET-MAD choosing the steps (70 atoms): 1,072 s on 16 vCPUs (AMD EPYC).", "rev-vdW-DF2 relaxation of a slab in our DFT code (64 atoms): 33 s on 16 vCPUs (AMD EPYC).", "rev-vdW-DF2 single point on a slab in our DFT code, with a search for lower electronic states, 3 runs (64 to 70 atoms): 61 to 1,411 s each on 16 vCPUs (AMD EPYC, Intel Xeon).", "r²SCAN+rVV10 single point on a slab in our DFT code, with a search for lower electronic states, 2 runs (64 to 70 atoms): 156 to 222 s each on 16 vCPUs (AMD EPYC).", "optB88-vdW single point on a slab in our DFT code, with a search for lower electronic states, 2 runs (64 to 70 atoms): 51 to 123 s each on 16 vCPUs (AMD EPYC, Intel Xeon).", "RPBE single point on a slab in our DFT code, with a search for lower electronic states, 2 runs (64 to 70 atoms): 42 to 85 s each on 16 vCPUs (AMD EPYC, Intel Xeon).", "searches for saddles and their ends with a learned potential, and not DFT (70 atoms): 28 s on one shared H100.", "rev-vdW-DF2 force constants of an adsorbate by finite differences in our DFT code (70 atoms): 449 s on 16 vCPUs (AMD EPYC)."]}